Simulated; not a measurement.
{"formula": "ThSb", "space_group": "Pm-3m", "property": "magnetic moments under pressure", "method": {"name": "r²SCAN+rVV10, from cells of slightly less and more volume with the shape and atoms relaxed, at 0 K", "program": "dft", "known_error": "In our tests of r²SCAN on three strongly magnetic metals, the net moment's fall with pressure was within 12% of the measured one in two of them, but three times too small in YFe₂, and in 29 crystals whose d ln m/d ln V was 1 or more, another meta-GGA found no magnetic order in half, and typically differed by a factor of two in the rest."}, "notes": ["The values leave out spin–orbit coupling.", "The remaining notes are on the crystal's structure and ground state.", "A real form can lie above another if it is made at high pressure or temperature. DFT can also misrank two forms, as r²SCAN puts rutile above anatase, and hcp Co above bcc."], "caution": "The crystal's structure or ground state is in some doubt; see the notes after the results.", "structure": {"cell": {"a": 3.858}, "sites": [["Th", "1a", 0, 0, 0], ["Sb", "1b", 0.5, 0.5, 0.5]], "relaxed_in": "r²SCAN+rVV10", "starting_structure": "a calculated one from the Materials Project"}, "values": {"log_moment_slope_with_log_volume": 2.49, "hydrostatic_bulk_modulus_GPa": 84.9}, "measured": ["Measured: bulk modulus 99 GPa (8-coordinate, high-pressure phase)."], "ground_state": {"method": "r²SCAN+rVV10", "program": "dft", "energy_above_hull_meV_per_atom": 137, "magnetic_order": "ferromagnetic", "kind_of_order_is_decided_in_this_method": false}, "notes_on_the_results": {"notes": ["With 2% less and more volume (steps of 0.02 in ln V), and the shape and atoms relaxed, in the same magnetic order, the pressure changes by +1.76 and −1.63 GPa, which is a bulk modulus of 84.9 GPa.", "The integral of the spin density's size, which is 0.37 μB per atom, changes by −5.54% when squeezed and by +4.41% when stretched, so d ln m/d ln V is 2.49. The net moment changes by −0.036 and +0.028 μB per formula unit.", "The remaining notes are on the crystal's structure and ground state.", "The crystal lies 137 meV per atom above another structure of this formula, a measured one (COD 9008745) in space group Fm-3m.", "The magnetic order is undecided, since the lowest states are too close to rank with confidence. DFT often gives a metal weak moments that the real one lacks, so this one's may not be real."]}, "run_times": {"this_property": ["r²SCAN+rVV10 relaxation in a fixed cell, 3 runs (2 atoms, 3,456 k-points, spin-polarised, 1 step): 4 to 15 s each on 16 vCPUs, summing to 24 s."]}}